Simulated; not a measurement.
{"formula": "MgZn3Se4", "space_group": "P-43m", "property": "point defect", "of": {"defect": "Al on Zn's site"}, "method": {"name": "DD-RSH-CAM supercell at one k-point, with the atoms relaxed from where r²SCAN left them after a search in PBEsol, and corrected for its size, with r²SCAN's changes of energy in a larger supercell of 96 atoms", "program": "VASP 6.6.1, with our DFT code for the band gap and the permittivities, and pydefect 0.10.1 for the correction", "known_error": "Seventeen donors' levels were 0.19 eV from measured ones on average, but the six deeper than 0.1 eV were 0.4 off and the worst 1.7; those tests had no larger supercell and no relaxation in the hybrid."}, "notes": ["Only the nearest neighbours are listed, so longer bonds may be left out.", "A shallow level's depth isn't the hybrid's own, since the model takes its mass and permittivity from the study in r²SCAN.", "The remaining notes are on the crystal's structure and ground state.", "The gap in r²SCAN is typically 20 to 30% too narrow, by our tests."], "caution": "Some of these results are doubtful; see the notes after them.", "structure": {"cell": {"a": 5.738}, "sites": [["Mg", "1a", 0, 0, 0], ["Zn", "3c", 0, 0.5, 0.5], ["Se", "4e", 0.2562, 0.2562, 0.2562]], "relaxed_in": "r²SCAN", "starting_structure": "an ordered model of a disordered alloy, made by putting other elements into a structure from the Materials Project or the Crystallography Open Database and relaxing it with the learned potential PET-OMat"}, "values": {"host_band_gap_eV": 3.34, "stable_charges": [1, 0], "transition_levels": [{"charges": "+1/0", "above_valence_band_eV": 3.31, "below_conduction_band_eV": 0.03, "kind": "shallow donor"}]}, "ground_state": {"method": "r²SCAN", "program": "our DFT code", "energy_above_hull_meV_per_atom": 14, "magnetic_order": "none"}, "notes_on_the_results": {"notes": ["Charges from +1 to −3 were calculated, in a supercell of 48 atoms whose images lie 9.9 Å apart. There, at one mean-value k-point, away from Γ, VASP relaxed 14 defect structures with PBEsol, and then, with r²SCAN, the best at each charge that the defect held. A relaxation stops, often at its first step in the second functional, once it is predicted to gain under 4 meV more in the first or 8 meV in the second, and that gain is counted. One that runs out of steps may have up to 50 meV left. The size correction (after Kumagai and Oba) uses a static permittivity of 8.8.", "VASP then relaxed the perfect cell and five of the defect's structures in DD-RSH-CAM, on the same lattice. The perfect cell's atoms moved by up to 0.03 Å, which gained 0.05 eV, and the defect's structures were given the same moves beforehand. The valence-band top is the perfect cell's highest level, moved by r²SCAN's step from its k-point to the true top. The gap of 3.34 eV is DD-RSH-CAM's by our DFT code on r²SCAN's structure, less the 0.01 eV by which relaxing narrowed it at the cell's k-point. DD-RSH-CAM's share of exact exchange falls from 100% at short range to 17% at long range, which is the inverse of the crystal's electronic permittivity, and is half way between at 0.4 Å.", "With r²SCAN, VASP also relaxed the states that are stable or nearly so in a larger supercell, of 96 atoms whose images lie 14.1 Å apart, and corrected them likewise. That changed their energies by −0.01 eV at +1. DD-RSH-CAM wasn't run in that cell, and its energies at those charges are given the same changes.", "As the Fermi level rises through the gap, the defect's charge goes from +1 to 0. (+1/0) is shallow: no deeper state of its electron was found, and a hydrogen-like model with a calculated band mass of 0.16 free-electron masses binds it by roughly 0.028 eV. No negative state was found to be stable in the gap (though the crossing (+1/−1) lies only 0.26 eV inside the conduction band).", "Counting from the valence-band top, the study from r²SCAN's energies, in HSE06's gap of 2.6 eV, has (+1/0) shallow, about 0.028 eV from the conduction-band bottom by a hydrogen-like model.", "At a charge of +1, it has 4 Se at 2.40 Å, where Zn had 4 Se at 2.47 Å.", "At a charge of −1 it can rearrange, but the best such structure that was found misses being stable by 0.55 eV where it comes nearest: it has 3 Se at 2.45 Å and 1 Zn at 2.49 Å, where Zn had 4 Se at 2.47 Å (of which 1 Se is now 3.20 Å away), and lies 1.0 Å off the site, and one Zn atom has moved 1.1 Å towards the defect's site.", "The defect's own relaxation in DD-RSH-CAM gained 0.05 eV at +1, 0.10 eV at 0, 0.14 eV at −1, 0.08 eV at −2 and 0.08 eV at −3.", "Another form of this crystal is 2 meV per atom lower, so this one may be unstable to a distortion that this supercell can't hold."]}, "run_times": {"this_property": ["Our DFT code, r²SCAN DFPT permittivity and Born charges with their ground state (8 atoms, 5×5×5 k-mesh, further k-points of its own for the field's response): 28 s on 4 vCPUs (AMD EPYC).", "Our DFT code, RPA@r²SCAN dielectric matrix at one q-point with its ground state (8 atoms, 4 k-points, 788 empty bands, 150 eV screening cutoff): 9 s on 16 vCPUs (AMD EPYC).", "Our DFT code, DD-RSH-CAM single point (8 atoms, 54 k-points): 20 s on 16 vCPUs (AMD EPYC).", "Our DFT code, r²SCAN single point (8 atoms, 54 k-points): 3 s on 4 vCPUs (AMD EPYC 9R45).", "Our DFT code, HSE06 single point (8 atoms, 54 k-points): 18 s on 16 vCPUs (AMD EPYC).", "Our DFT code, r²SCAN single point with band energies (8 atoms, 5×5×5 k-mesh, bands at 4 k-points): 8 s on 4 vCPUs (AMD EPYC).", "Our DFT code, r²SCAN DFPT Γ-point phonons, permittivity and Born charges with their ground state (8 atoms, 5×5×5 k-mesh, further k-points of its own for the field's response): 76 s on 4 vCPUs (Intel Xeon 6975P-C).", "pydefect, finite-size charge corrections, 22 runs: 2 to 4 s each on 4 vCPUs, summing to 56 s.", "Its runs, timed or not, include those on the perfect crystal, and the semilocal search for the defect's structures."]}}